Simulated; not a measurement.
{"formula": "LiHoS2", "space_group": "R-3m", "property": "Bader charges", "method": {"name": "r²SCAN, with Bader's analysis of the density", "program": "our DFT code", "known_error": "In our tests on ten compounds of lanthanides with 4f in the core, our DFT code's charge on the lanthanide was 0.03 to 0.08 e higher than VASP's, and no other element's differed by more."}, "notes": ["A Bader charge is not an oxidation state: in a salt it's usually smaller, and in an alloy it also counts how the atoms share the space.", "Our own script averages the atoms' charges, and gives any maximum of the density on a bond between two like atoms of a non-metal or metalloid to those atoms.", "The remaining notes are on the crystal's structure and ground state.", "Ho is calculated as trivalent, with its 4f electrons held in the core, so their moment and levels are left out. Its PAW file is pslibrary's, regenerated with an added f projector that was set by agreement with VASP.", "The gap in r²SCAN is usually too narrow, but the 4f levels that are left out, above all Pr's and Tb's, can really lie inside a wide gap, and make the real one narrower still."], "caution": "The crystal's structure or ground state is in some doubt; see the notes after the results.", "structure": {"cell": {"a": 3.883, "c": 18.489}, "sites": [["Li", "3a", 0, 0, 0], ["Ho", "3b", 0, 0, 0.5], ["S", "6c", 0, 0, 0.2495]], "relaxed_in": "r²SCAN", "starting_structure": "a calculated one from the Materials Project"}, "values": {"mean_charges_e": {"Li": 0.91, "Ho": 1.95, "S": -1.43}, "mean_basin_volumes_Å3": {"Li": 3.9, "Ho": 14.8, "S": 30.9}}, "ground_state": {"method": "r²SCAN", "program": "our DFT code", "energy_above_hull_meV_per_atom": 0, "magnetic_order_without_4f_moments": "none"}, "notes_on_the_results": {"notes": ["The remaining notes are on the crystal's structure and ground state.", "Only estimates put some other structures of this formula higher, so one may still be lower. They rest partly on a stored DFT result in VASP's r²SCAN+rVV10, shifted by a fit to the scale of our DFT code's r²SCAN, and partly on a structure that a learned potential relaxed, and DFT didn't."]}, "run_times": {"this_property": ["Our DFT code, r²SCAN single point with Bader charges (4 atoms, 500 k-points): 5 s on 4 vCPUs (AMD EPYC)."]}}